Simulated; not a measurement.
{"formula": "ZnPtO3", "space_group": "R-3", "property": "relaxed structure and formation energy", "method": {"name": "r²SCAN", "program": "our DFT code", "known_error": "On oxides and halides in our tests, it missed measured formation enthalpies by 0.07 eV per atom and volumes by 1% on average. Its competing phases and elements may have used any of our builds. Put on one zero, their energies agreed within 0.13 meV per atom in nine of ten, but about one magnetic run in fifty ended in another state."}, "notes": ["A learned potential took the relaxation's first steps, and DFT finished it. No distortion of lower symmetry was looked for, except any that an order of spins or orbitals brings, so the crystal may be unstable against one.", "The values with spin–orbit coupling rest on a further run, with no atom moved. All the others leave it out. In our tests on six compounds, our DFT code and VASP differed by 0.01 eV per atom on average in the coupling's effect on the formation energy.", "The hull is built from a list of measured and predicted phases of these elements, in the same method. Most of those were relaxed by a learned potential and then loosely by DFT, which in a few left the potential's cell as it was.", "In our tests the cohesive energies of 22 transition metals missed by 0.4 eV per atom on average, and a compound carries its elements' errors in proportion.", "The formation energy is relative to hcp Zn, fcc Pt and O₂ molecules.", "Our list of phases has no other structure of this formula, so none was compared.", "The gap of an oxide of Zn, Cd, In or tetravalent Sn in r²SCAN is often half the real one."], "structure": {"cell": {"a": 5.228, "c": 13.752}, "sites": [["Zn", "6c", 0, 0, 0.1297], ["Pt", "6c", 0, 0, 0.3409], ["O", "18f", 0.0128, 0.3125, 0.2524]], "relaxed_in": "r²SCAN", "before_relaxation": {"source": "a calculated one from the Alexandria database", "space_group": "R-3", "cell": {"a": 5.306, "c": 13.972}, "sites": [["Zn", "6c", 0, 0, 0.1283], ["Pt", "6c", 0, 0, 0.341], ["O", "18f", 0.0148, 0.3129, 0.2524]]}}, "values": {"formation_energy_eV_per_atom": -1.011, "energy_above_hull_meV_per_atom": 40, "cohesive_energy_eV_per_atom": 4.15, "band_gap_eV": 2.03, "gap_is_direct": false, "least_direct_gap_eV": 2.15, "density_g_per_cm3": 9.44, "volume_Å3_per_atom": 10.85, "magnetic_order": "none", "formation_energy_with_spin_orbit_eV_per_atom": -1.029, "band_gap_with_spin_orbit_eV": 2.01, "least_direct_gap_with_spin_orbit_eV": 2.15, "dimensions_of_bonding": 3, "is_polar": false, "nearest_neighbours_Å": {"Zn–O": 1.98, "Pt–O": 2.01}, "neighbours": {"Zn": "6 O (3 at 1.98 and 3 at 2.33 Å) [ZnO₆ octahedron, uneven bonds, angles 73 to 109°]", "Pt": "6 O (3 at 2.01 and 3 at 2.04 Å) [PtO₆ octahedron, angles 83 to 98°]", "O": "2 Zn at 1.98 and 2.33 Å and 2 Pt at 2.01 and 2.04 Å"}, "shortest_distances_of_other_pairs_Å": {"Zn–Pt": 2.91, "Pt–Pt": 3.03, "Zn–Zn": 3.18}, "lowest_mixture_of_other_formulas": [{"formula": "Zn2PtO4", "space_group": "P4_322", "share_of_atoms": 0.7, "formation_energy_eV_per_atom": -1.233, "structure_is_by_analogy": true}, {"formula": "PtO2", "space_group": "Pnnm", "share_of_atoms": 0.3, "formation_energy_eV_per_atom": -0.625, "structure_is_from": "the Materials Project"}], "energy_above_that_mixture_meV_per_atom": 40}, "notes_on_the_results": {"notes": ["Through its 6 O, Zn shares a face with 1 Pt, edges with 3 Zn, and corners with 9 Pt. Through its 6 O, Pt shares a face with 1 Zn, edges with 3 Pt, and corners with 9 Zn.", "The relaxed crystal is itself among the listed phases, one from Alexandria.", "No moments survive from a start with parallel spins.", "The band gap is indirect, from a point near k = (0.33, 0.06, 1.1) to a point near k = (0.15, 0.39, 0.94). The least direct gap lies at a point near k = (0.11, 0.43, 0.89). Here k is in the reciprocal axes of the conventional cell."]}, "run_times": {"relaxation_and_ground_state": ["The learned potential PET-MAD, first guess at the structure, which DFT may not use (10 atoms): 9 s on 4 vCPUs (Intel Xeon).", "Our DFT code, r²SCAN single point, 3 runs (10 atoms): from 4 s (4×4×4 k-mesh) to 8 s (7×7×7 k-mesh) on 4 vCPUs (Intel Xeon 6975P-C), summing to 19 s.", "Our DFT code, r²SCAN relaxation (10 atoms, 98 k-points, 6 steps): 8 s on 4 vCPUs (Intel Xeon Platinum 8375C).", "Our DFT code, r²SCAN single point with band energies, 4 runs (10 atoms, 98 k-points): from 4 s (bands at 15 k-points) to 15 s (bands at 33 k-points) on 4 vCPUs, summing to 33 s.", "Our DFT code, r²SCAN+SOC single point with band energies (10 atoms, 4×4×4 k-mesh, bands at 12 k-points): 6 s on 4 vCPUs (AMD EPYC 9R05).", "Together these used 5.0 vCPU-minutes."]}}